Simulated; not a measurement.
{"formula": "La6Se5", "space_group": "C2/m", "property": "band gap", "method": {"name": "HSE06, without phonons or spin–orbit coupling", "program": "dft", "known_error": "In our tests HSE06 closed several narrow gaps, of up to 0.3 eV, and an optical one of 0.75 eV. A zero can also be false where the real crystal has a lower symmetry."}, "notes": ["The calculation keeps the crystal's symmetry, so it could miss a gap that needs orbitals or charges to order, or atoms to pair."], "values": {"band_gap_eV": 0.0}, "structure": {"cell": {"a": 7.43, "b": 12.809, "c": 7.399, "beta": 109.49}, "sites": [["La", "4i", 0.2504, 0, 0.7545], ["La", "8j", 0.2498, 0.1677, 0.2492], ["Se", "2a", 0, 0, 0], ["Se", "4g", 0, 0.3316, 0], ["Se", "4h", 0, 0.1655, 0.5]], "relaxed_in": "r²SCAN+rVV10", "starting_structure": "a calculated one from the Alexandria database"}, "ground_state": {"method": "r²SCAN+rVV10", "program": "dft", "energy_above_hull_meV_per_atom": 48, "band_gap_eV": 0.0, "magnetic_order": "none"}, "run_times": {"this_property": ["HSE06 single point with band energies (11 atoms, 60 k-points, bands at 11 k-points): 52 s on 16 vCPUs (AMD EPYC)."]}}